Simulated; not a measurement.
{"material": "amorphous SiO₂/largely crystalline HfO₂ with an oxide layer of 50% Gd and 50% La, at 10.9×10¹⁴ cations/cm²", "family": "thinner and thicker dipole layers between amorphous silica and largely crystalline hafnia", "design": {"dopant": "Gd", "codopant": "La", "share": 50, "cations": 12}, "added_cations_1e14_per_cm2": {"Gd": 5.44, "La": 5.44}, "method": "Learned potentials made this structure. NEP89 quenched the two films, and PET-MAD relaxed them, and then, with every mass set to 25 u, melted the middle of the stack at 5000 K, held it at 3200 K for 4.5 ps, cooled it to 1400 K in 9 ps and then to 100 K, and relaxed it. r²SCAN in VASP at 420 eV (PAW, Γ point, dipole correction) then relaxed it for up to 12 steps, towards 0.12 eV/Å. Atoms tagged 0 stayed where the potentials put them, and those tagged 2 moved as one body. A threshold shift is the vacuum step of a blank, which is the same stack with a layer of HfO₂, less this stack's. The learned potential is poor for open 4f shells, so it melted Y in place of Gd, and only the DFT relaxation tells the two apart. There Gd is trivalent, with its 4f electrons held in the core, so their levels are left out of the gap. Our DFT code has no PAW file of Eu, Gd or Yb with 4f in the core, so VASP calculated these cells. The undoped ones are our DFT code's. The blank's layer has as many cations as this one. What HSE06 adds to the blank is taken from a blank with eight. No cell was tested for whether bonds still join the silica to the hafnia.", "check_against_measurements": "At this dose the method failed its check. With La, Al and Y, mean shifts from the blank were 0.37 V off, where predicting no shift gives 0.29, though the three came out in the measured order. From the stack with no layer, which wasn't the check's zero, they were 0.20 V off. The measured values were interpolated or scaled from other doses, and the other elements and quantities are unchecked at this one. Measured with Gd alone, in other stacks: about −0.35 V from a cap of unknown dose, though +0.11 V without the gate's silicon overlayer (Caraveo-Frescas et al., Applied Physics Letters, 2012). Measured with La alone, in other stacks: −55 mV for each 10¹⁴/cm² (Suarez-Segovia et al., IEEE Electron Device Letters), and −0.35 V from a cap of unknown dose (Sato et al., VLSI Symposium 2008).", "limits": "There is no silicon channel, gate metal or fixed charge, and the layer was put at the interface by hand. The potentials have no explicit long-range electrostatics. PET-MAD's energies favour large dipoles more than r²SCAN's do, so it probably exaggerates differences between layers. The slab's free faces can set its gap. The melt's height is fixed by an assumed volume for each oxide, which the added thickness mostly repeats.", "note": "This is one small glass. Its step scatters from glass to glass by 0.6 to 1.2 V, depending on the layer, so only the mean of many is a prediction. A state's shares are of its weight inside VASP's PAW spheres, and another division would give other shares.", "zero_of_the_shifts": "The blank only adds HfO₂ to HfO₂, which should shift nothing, yet its vacuum step lies 0.41 ± 0.05 V from that of the stack with no layer, for an unknown cause. So the zero of these shifts is unsure by about that much, and those from the blank were mostly more negative than the measured ones.", "threshold_shift_of_all_cells_V": {"mean": -0.717, "standard_error": 0.077, "cells": 127, "mean_from_the_stack_with_no_layer": -0.307}, "r2SCAN": {"vacuum_step_hafnia_less_silica_eV": -0.641, "slab_gap_eV": 4.171, "highest_filled_state_shares": {"O": 0.9, "Si": 0.0, "Hf": 0.04, "Gd": 0.04, "La": 0.02}, "lowest_empty_state_shares": {"O": 0.13, "Si": 0.01, "Hf": 0.1, "Gd": 0.2, "La": 0.56}, "threshold_shift_V": -1.446, "largest_force_left_eV_per_angstrom": 0.167, "dopants": {"Gd": {"effective_coordination_number": 4.74, "oxygen_bond_angstrom": 2.255, "share_of_its_oxygens_on_Si": 0.35, "share_of_its_oxygens_on_Hf": 0.54}, "La": {"effective_coordination_number": 5.56, "oxygen_bond_angstrom": 2.443, "share_of_its_oxygens_on_Si": 0.31, "share_of_its_oxygens_on_Hf": 0.66}}, "Si_O_Si_bridges": 42, "oxygens_on_one_Si": 13, "O_O_bonds": 0}, "structure_from_the_learned_potentials": {"cell_angstrom": [10.5, 10.5, 31.0], "elements": "O O Si O Si O O O O O Si Si O O O O O O O Si O O Si O O O O O Si O O O O Si O Si O Si O O Si O O O Si O O O Si O Si Si Si Si Si O O O O O O O O O Si Si Si Si O Si O Si O O O Hf O O O O O O O Hf Hf O O O O O Hf Hf O O O O O O Hf Hf O O Hf O Hf O O Hf Hf O Hf Hf O O Hf O Hf O O Hf O O O O O O Hf O Hf O O Hf O O O Hf O Hf Hf O O Hf Hf O O O Gd O O La O O O O O La La O La La Gd O O Gd O Gd O O O Gd La O Gd O", "tags": "111011001000011111000100110010101011101010011011010000000011000001111111212212121112222111212211112111111221122112221222212122221122111211222112111111111111111111111111111111", "positions_angstrom": [[2.41, 6.72, 11.85], [10.242, 4.094, 9.451], [2.352, 0.491, 9.498], [2.556, 7.418, 8.736], [1.158, 1.45, 12.064], [3.627, 6.186, 17.435], [2.048, 0.667, 7.909], [3.734, 3.728, 5.975], [1.614, 9.567, 9.856], [0.396, 8.59, 7.691], [4.088, 7.032, 8.386], [5.14, 9.681, 6.856], [4.251, 5.845, 7.298], [5.272, 7.931, 12.147], [7.568, 9.301, 12.739], [0.325, 2.881, 12.166], [0.39, 7.376, 10.205], [0.125, 0.228, 12.207], [7.866, 5.01, 7.586], [4.957, 4.532, 6.66], [5.914, 10.472, 8.058], [8.274, 10.45, 9.412], [1.022, 4.642, 8.549], [4.654, 8.32, 7.596], [6.455, 1.436, 10.341], [6.437, 8.78, 10.151], [7.579, 8.41, 7.887], [7.849, 2.363, 8.326], [0.436, 7.604, 15.084], [9.134, 9.117, 5.814], [1.061, 10.291, 16.768], [1.551, 3.405, 7.637], [6.962, 4.202, 9.987], [1.189, 8.236, 9.039], [7.208, 6.453, 11.138], [9.864, 3.681, 11.024], [10.213, 5.752, 17.439], [7.139, 3.821, 8.406], [4.373, 2.561, 11.478], [9.204, 5.132, 5.443], [1.279, 6.091, 10.926], [6.347, 9.361, 5.781], [3.873, 10.435, 6.183], [1.98, 5.211, 9.716], [5.945, 7.378, 10.763], [7.524, 7.031, 5.7], [6.083, 4.691, 12.716], [1.663, 1.547, 10.494], [2.306, 0.413, 6.325], [3.937, 0.489, 9.829], [7.704, 5.474, 6.038], [7.001, 9.549, 8.881], [0.225, 5.644, 5.831], [2.143, 3.384, 6.095], [7.676, 8.526, 6.262], [5.615, 3.677, 7.877], [6.231, 4.824, 5.631], [2.024, 1.841, 5.592], [4.904, 6.693, 9.744], [9.066, 2.212, 10.628], [0.423, 7.21, 5.375], [0.58, 5.734, 7.425], [1.295, 9.807, 5.66], [1.266, 4.502, 5.266], [0.193, 8.676, 6.1], [8.912, 6.44, 16.707], [7.112, 4.82, 11.487], [7.945, 1.544, 9.728], [8.561, 4.244, 11.986], [4.958, 1.211, 10.919], [5.184, 0.079, 12.081], [5.972, 9.366, 12.785], [9.194, 6.876, 23.899], [5.335, 5.634, 19.634], [7.444, 9.629, 25.672], [5.697, 8.34, 25.293], [7.468, 5.611, 22.079], [2.199, 4.356, 23.709], [9.512, 2.426, 20.965], [3.948, 1.946, 25.731], [0.396, 0.069, 21.997], [5.633, 4.582, 17.208], [5.004, 8.508, 17.966], [9.201, 3.097, 25.297], [0.446, 0.512, 24.198], [5.702, 4.348, 23.712], [0.45, 1.946, 25.726], [5.771, 0.654, 20.033], [0.446, 5.158, 21.914], [7.904, 2.12, 18.343], [9.195, 8.341, 25.291], [9.111, 9.296, 21.586], [3.942, 9.63, 25.667], [7.446, 7.188, 25.719], [5.914, 7.198, 15.875], [4.404, 8.341, 21.055], [4.228, 3.478, 20.707], [9.245, 4.875, 19.725], [7.446, 5.757, 24.193], [2.368, 5.485, 15.883], [7.369, 8.479, 21.179], [7.058, 3.299, 21.072], [5.757, 9.576, 21.551], [9.222, 0.018, 19.841], [3.75, 4.458, 18.61], [3.943, 7.19, 25.719], [3.946, 4.386, 25.664], [2.334, 4.325, 21.602], [3.843, 1.476, 20.308], [0.442, 9.632, 25.663], [3.945, 5.759, 24.193], [8.98, 4.301, 21.554], [4.034, 0.428, 22.043], [7.45, 1.944, 25.734], [3.947, 0.512, 24.205], [0.448, 4.387, 25.66], [5.693, 4.84, 21.429], [5.7, 9.599, 23.714], [2.197, 6.879, 23.895], [5.701, 3.094, 25.299], [2.199, 1.626, 23.911], [7.547, 0.433, 22.069], [5.696, 6.873, 23.902], [3.893, 5.568, 22.134], [2.194, 9.602, 23.709], [9.198, 4.351, 23.709], [2.199, 3.098, 25.295], [5.699, 1.623, 23.917], [5.767, 6.641, 17.878], [1.93, 3.764, 14.756], [9.197, 1.627, 23.913], [7.448, 0.509, 24.206], [10.376, 7.871, 21.215], [1.986, 2.42, 21.076], [3.767, 5.762, 14.45], [2.195, 8.342, 25.288], [2.224, 4.041, 17.294], [7.666, 1.542, 20.323], [0.445, 5.761, 24.187], [7.451, 4.385, 25.667], [9.19, 9.602, 23.712], [0.559, 1.221, 20.321], [5.652, 9.274, 16.192], [0.447, 7.191, 25.715], [0.403, 8.35, 13.667], [1.949, 7.766, 15.775], [5.97, 5.175, 14.966], [0.606, 6.001, 14.813], [7.811, 6.904, 17.795], [3.167, 7.912, 13.508], [2.291, 1.515, 13.202], [9.998, 2.476, 15.973], [0.371, 1.93, 18.44], [0.194, 5.203, 11.688], [5.206, 9.257, 14.209], [5.8, 2.075, 16.911], [2.257, 8.783, 21.4], [2.378, 0.203, 19.669], [2.011, 1.861, 16.368], [10.096, 3.998, 14.215], [9.563, 3.574, 17.931], [5.067, 3.062, 14.954], [2.2, 5.138, 19.793], [3.694, 3.352, 13.309], [1.686, 8.026, 19.2], [0.348, 6.411, 19.63], [3.969, 2.385, 18.358], [8.318, 5.337, 15.629], [7.146, 10.49, 16.459], [2.69, 9.034, 17.698], [9.402, 0.196, 17.267], [4.148, 0.096, 16.499], [9.594, 9.01, 12.026], [9.588, 7.825, 15.996]]}, "structure_after_r2SCAN": {"cell_angstrom": [10.5, 10.5, 31.0], "elements": "O O Si O Si O O O O O Si Si O O O O O O O Si O O Si O O O O O Si O O O O Si O Si O Si O O Si O O O Si O O O Si O Si Si Si Si Si O O O O O O O O O Si Si Si Si O Si O Si O O O Hf O O O O O O O Hf Hf O O O O O Hf Hf O O O O O O Hf Hf O O Hf O Hf O O Hf Hf O Hf Hf O O Hf O Hf O O Hf O O O O O O Hf O Hf O O Hf O O O Hf O Hf Hf O O Hf Hf O O O Gd O O La O O O O O La La O La La Gd O O Gd O Gd O O O Gd La O Gd O", "tags": "111011001000011111000100110010101011101010011011010000000011000001111111212212121112222111212211112111111221122112221222212122221122111211222112111111111111111111111111111111", "positions_angstrom": [[2.397, 6.756, 11.801], [10.233, 4.1, 9.435], [2.327, 0.489, 9.5], [2.556, 7.418, 8.736], [1.071, 1.425, 12.041], [3.456, 6.167, 17.378], [2.048, 0.667, 7.909], [3.734, 3.728, 5.975], [1.609, 9.559, 9.86], [0.396, 8.59, 7.691], [4.088, 7.032, 8.386], [5.14, 9.681, 6.856], [4.251, 5.845, 7.298], [5.204, 7.96, 12.126], [7.476, 9.303, 12.793], [0.293, 2.884, 12.152], [0.369, 7.354, 10.164], [0.002, 0.234, 12.173], [7.866, 5.01, 7.586], [4.957, 4.532, 6.66], [5.914, 10.472, 8.058], [8.259, 10.456, 9.44], [1.022, 4.642, 8.549], [4.654, 8.32, 7.596], [6.422, 1.465, 10.318], [6.433, 8.787, 10.151], [7.579, 8.41, 7.887], [7.849, 2.363, 8.326], [0.271, 7.551, 15.008], [9.134, 9.117, 5.814], [0.903, 10.26, 16.698], [1.551, 3.405, 7.637], [6.959, 4.239, 9.97], [1.189, 8.236, 9.039], [7.193, 6.484, 11.157], [9.85, 3.715, 11.017], [10.052, 5.761, 17.396], [7.139, 3.821, 8.406], [4.302, 2.582, 11.424], [9.204, 5.132, 5.443], [1.269, 6.099, 10.902], [6.347, 9.361, 5.781], [3.873, 10.435, 6.183], [1.989, 5.207, 9.705], [5.921, 7.396, 10.771], [7.524, 7.031, 5.7], [6.023, 4.698, 12.665], [1.598, 1.531, 10.477], [2.306, 0.413, 6.325], [3.911, 0.484, 9.825], [7.704, 5.474, 6.038], [7.001, 9.549, 8.881], [0.225, 5.644, 5.831], [2.143, 3.384, 6.095], [7.676, 8.526, 6.262], [5.615, 3.677, 7.877], [6.231, 4.824, 5.631], [2.024, 1.841, 5.592], [4.908, 6.691, 9.737], [9.022, 2.254, 10.636], [0.423, 7.21, 5.375], [0.58, 5.734, 7.425], [1.295, 9.807, 5.66], [1.266, 4.502, 5.266], [0.193, 8.676, 6.1], [8.749, 6.427, 16.65], [7.085, 4.844, 11.475], [7.924, 1.555, 9.739], [8.542, 4.287, 11.969], [4.924, 1.238, 10.9], [5.17, 0.127, 12.071], [5.881, 9.388, 12.794], [9.014, 6.809, 23.793], [5.158, 5.588, 19.571], [7.264, 9.562, 25.567], [5.517, 8.273, 25.187], [7.274, 5.555, 21.996], [2.018, 4.289, 23.603], [9.338, 2.412, 20.824], [3.768, 1.879, 25.626], [0.205, 0.07, 21.917], [5.449, 4.556, 17.166], [4.869, 8.489, 17.947], [9.02, 3.031, 25.191], [0.266, 0.445, 24.092], [5.522, 4.281, 23.606], [0.27, 1.879, 25.62], [5.592, 0.643, 19.958], [0.264, 5.091, 21.818], [7.702, 2.095, 18.281], [9.015, 8.274, 25.185], [8.94, 9.282, 21.496], [3.761, 9.564, 25.561], [7.265, 7.122, 25.614], [5.682, 7.194, 15.829], [4.239, 8.317, 20.972], [4.049, 3.425, 20.653], [8.987, 4.881, 19.669], [7.266, 5.69, 24.087], [2.177, 5.438, 15.852], [7.204, 8.486, 21.06], [6.881, 3.244, 21.0], [5.586, 9.551, 21.448], [9.061, -0.001, 19.752], [3.577, 4.442, 18.554], [3.763, 7.124, 25.613], [3.766, 4.319, 25.559], [2.17, 4.268, 21.522], [3.656, 1.445, 20.226], [0.262, 9.565, 25.558], [3.764, 5.692, 24.087], [8.776, 4.247, 21.472], [3.853, 0.386, 21.95], [7.27, 1.877, 25.628], [3.766, 0.445, 24.099], [0.268, 4.32, 25.554], [5.511, 4.777, 21.358], [5.52, 9.532, 23.608], [2.017, 6.812, 23.789], [5.52, 3.028, 25.194], [2.019, 1.56, 23.805], [7.376, 0.4, 21.982], [5.516, 6.806, 23.797], [3.719, 5.508, 22.051], [2.013, 9.535, 23.603], [9.018, 4.284, 23.604], [2.019, 3.031, 25.189], [5.519, 1.556, 23.812], [5.579, 6.62, 17.837], [1.75, 3.71, 14.766], [9.017, 1.56, 23.807], [7.268, 0.443, 24.1], [10.232, 7.869, 21.224], [1.803, 2.382, 20.966], [3.591, 5.697, 14.428], [2.015, 8.276, 25.182], [2.026, 4.041, 17.284], [7.492, 1.502, 20.242], [0.265, 5.694, 24.081], [7.27, 4.318, 25.562], [9.01, 9.535, 23.606], [0.38, 1.184, 20.225], [5.479, 9.264, 16.173], [0.266, 7.124, 25.609], [0.262, 8.305, 13.597], [1.771, 7.704, 15.729], [5.844, 5.146, 14.932], [0.432, 5.946, 14.763], [7.613, 6.887, 17.701], [3.095, 7.857, 13.54], [2.212, 1.457, 13.169], [9.746, 2.398, 15.917], [0.216, 1.918, 18.363], [0.203, 5.192, 11.663], [5.058, 9.272, 14.185], [5.636, 2.05, 16.879], [2.088, 8.786, 21.318], [2.195, 0.178, 19.581], [1.898, 1.815, 16.375], [9.93, 3.917, 14.208], [9.367, 3.567, 17.892], [4.928, 3.018, 14.904], [2.053, 5.122, 19.749], [3.541, 3.344, 13.272], [1.49, 8.002, 19.156], [0.164, 6.371, 19.63], [3.776, 2.371, 18.302], [8.172, 5.302, 15.586], [6.963, 10.469, 16.405], [2.524, 8.972, 17.646], [9.229, 0.234, 17.14], [4.0, 0.092, 16.464], [9.469, 8.987, 11.954], [9.415, 7.796, 15.907]]}, "run_times": ["melt and quench of 2 cells with the learned potential PET-MAD, 64 runs (174 atoms): 2,532 to 4,941 s each on 4 vCPUs (AMD EPYC, Intel Xeon).", "r²SCAN relaxation in VASP, 127 runs (174 atoms): 2,236 to 8,205 s each on 16 vCPUs (AMD EPYC, Intel Xeon).", "HSE06 single point in VASP, 4 runs (174 atoms): 1,864 to 2,504 s each on 16 vCPUs (AMD EPYC, Intel Xeon)."]}